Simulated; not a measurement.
{"formula": "Y3NiRh2", "space_group": "P-3m1", "property": "relaxed structure and formation energy", "method": {"name": "r²SCAN", "program": "dft", "known_error": "On magnetic metals in our tests, it missed measured formation enthalpies by 0.08 eV per atom and volumes by 2% on average. Its competing phases and elements may have used any of our builds. Put on one zero, their energies agreed within 0.13 meV per atom in nine of ten, but about one magnetic run in fifty ended in another state."}, "notes": ["A learned potential took the relaxation's first steps, and DFT finished it. No distortion of lower symmetry was looked for, except any that an order of spins or orbitals brings, so the crystal may be unstable against one.", "The hull is built from a list of measured and predicted phases of these elements, in the same method. Most of those were relaxed by a learned potential and then loosely by DFT, which in a few left the potential's cell as it was.", "In our tests the cohesive energies of 22 transition metals missed by 0.4 eV per atom on average, and a compound carries its elements' errors in proportion.", "The states at the Fermi level are averaged over about 0.1 eV.", "A label such as Y1 counts that element's sites, in the structure's order.", "The formation energy is relative to hcp Y (ferromagnetic in r²SCAN, unlike the real metal; the moments lower that metal by about 40 meV per Y atom), ferromagnetic fcc Ni and fcc Rh.", "Our list of phases has no other structure of this formula, so none was compared."], "caution": "Some of these results are doubtful; see the notes after them.", "structure": {"cell": {"a": 4.815, "c": 11.786}, "sites": [["Y", "2c", 0, 0, 0.2485], ["Y", "2d", "1/3", "2/3", 0.0828], ["Y", "2d", "1/3", "2/3", 0.5844], ["Ni", "2d", "1/3", "2/3", 0.8325], ["Rh", "1a", 0, 0, 0], ["Rh", "1b", 0, 0, 0.5], ["Rh", "2d", "1/3", "2/3", 0.3321]], "relaxed_in": "r²SCAN", "before_relaxation": {"source": "a calculated one from the Alexandria database", "space_group": "P-3m1", "cell": {"a": 4.845, "c": 11.892}, "sites": [["Y", "2c", 0, 0, 0.2486], ["Y", "2d", "1/3", "2/3", 0.0828], ["Y", "2d", "1/3", "2/3", 0.5845], ["Ni", "2d", "1/3", "2/3", 0.8328], ["Rh", "1a", 0, 0, 0], ["Rh", "1b", 0, 0, 0.5], ["Rh", "2d", "1/3", "2/3", 0.3321]]}}, "values": {"formation_energy_eV_per_atom": -0.682, "energy_above_hull_meV_per_atom": 25, "cohesive_energy_eV_per_atom": 5.33, "band_gap_eV": 0.0, "states_at_fermi_level_per_eV_per_atom": 0.51, "unenhanced_sommerfeld_coefficient_mJ_per_K2_per_mol_of_atoms": 1.2, "density_g_per_cm3": 7.45, "volume_Å3_per_atom": 19.72, "magnetic_order": "antiferromagnetic", "kind_of_order_is_decided_in_this_method": false, "net_moment_μB_per_formula_unit": 0.0, "dimensions_of_bonding": 3, "is_polar": false, "nearest_neighbours_Å": {"Y–Ni": 2.93, "Y–Rh": 2.93}, "neighbours": {"Y1": "5 Rh (1 at 2.93, 3 at 2.95 and 1 at 2.96 Å), 3 Ni at 2.94 Å and 6 Y (3 at 3.40 and 3 at 3.41 Å)", "Y2": "4 Rh (1 at 2.94 and 3 at 2.95 Å), 4 Ni at 2.95 Å and 6 Y at 3.40 Å", "Y3": "1 Ni at 2.93 Å, 7 Rh (6 at 2.95 and 1 at 2.97 Å) and 6 Y (3 at 3.41 and 3 at 3.42 Å)", "Ni": "8 Y (1 at 2.93, 3 at 2.94 and 4 at 2.95 Å) and 6 Rh (3 at 3.39 and 3 at 3.41 Å)", "Rh1": "8 Y (2 at 2.93 and 6 at 2.95 Å) and 6 Ni at 3.41 Å", "Rh2": "8 Y (6 at 2.95 and 2 at 2.96 Å) and 6 Rh at 3.41 Å", "Rh3": "8 Y (1 at 2.94, 6 at 2.95 and 1 at 2.97 Å), 3 Ni at 3.39 Å and 3 Rh at 3.41 Å"}, "lowest_mixture_of_other_formulas": [{"formula": "YRh", "space_group": "Pm-3m", "share_of_atoms": 0.667, "formation_energy_eV_per_atom": -0.874, "structure_is_from": "the Materials Project"}, {"formula": "YNi", "space_group": "Pnma", "share_of_atoms": 0.333, "formation_energy_eV_per_atom": -0.374, "structure_is_from": "the Materials Project"}], "energy_above_that_mixture_meV_per_atom": 25}, "notes_on_the_results": {"notes": ["The relaxed crystal is itself among the listed phases, one from Alexandria.", "The magnetic order is undecided, since the lowest states are too close to rank with confidence. Only some starts reach its moments, and DFT often gives such a metal moments that the real one lacks, so this one's may not be real."]}, "run_times": {"relaxation_and_ground_state": ["The learned potential PET-OMat, first guess at the structure, which DFT may not use (12 atoms): 8 s on 4 vCPUs (AMD EPYC).", "r²SCAN single point, 8 runs (12 atoms): from 11 s (144 k-points, light settings) to 35 s (500 k-points) on 4 vCPUs (AMD EPYC), summing to 3.1 min.", "r²SCAN single point, 8 runs: from 10 s (12 atoms, 576 k-points) to 60 s (24 atoms, 288 k-points, spin-polarised) on 16 vCPUs (AMD EPYC), summing to 4.6 min.", "r²SCAN relaxation (12 atoms, 243 k-points, 4 steps): 10 s on 16 vCPUs (AMD EPYC).", "r²SCAN single point with band energies (24 atoms, 288 k-points, bands at 79 k-points, spin-polarised): 1.7 min on 16 vCPUs (AMD EPYC).", "Together these used 1.9 vCPU-hours."]}}